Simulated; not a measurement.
{"formula": "Pd9Ag2Sb", "space_group": "P4/mmm", "property": "Bader charges", "method": {"name": "r²SCAN, with Bader's analysis of the density", "program": "our DFT code", "known_error": "In our tests on over 100 crystals, our DFT code's and VASP's mean charges of an element differed by 0.01 e in the median, and by about 0.3 e at most, in perchlorates, where our DFT code's match a calculation with all the electrons."}, "notes": ["Sites are numbered by element in the order of the structure's list, and are given only where an element's atoms differ by 0.05 e or more.", "A Bader charge is not an oxidation state: in a salt it's usually smaller, and in an alloy it also counts how the atoms share the space.", "Our own script averages the atoms' charges, and gives any maximum of the density on a bond between two like atoms of a non-metal or metalloid to those atoms.", "Electrons between the atoms, as in an electride, count as an atom's unless the density has a maximum there.", "The values leave out spin–orbit coupling."], "values": {"mean_charges_e": {"Pd": -0.12, "Ag": 0.15, "Sb": 0.73}, "charges_of_unlike_sites_e": {"Pd1": -0.18, "Pd2": -0.06, "Pd3": -0.08, "Pd4": -0.14}, "mean_basin_volumes_Å3": {"Pd": 15.7, "Ag": 15.1, "Sb": 16.4}}, "structure": {"cell": {"a": 4.041, "c": 11.531}, "sites": [["Pd", "1a", 0, 0, 0], ["Pd", "2e", 0, 0.5, 0.5], ["Pd", "2g", 0, 0, 0.3336], ["Pd", "4i", 0, 0.5, 0.1657], ["Ag", "2h", 0.5, 0.5, 0.3352], ["Sb", "1c", 0.5, 0.5, 0]], "relaxed_in": "r²SCAN", "starting_structure": "a calculated one from the Alexandria database"}, "ground_state": {"method": "r²SCAN", "program": "our DFT code", "energy_above_hull_meV_per_atom": 29, "magnetic_order": "none"}, "run_times": {"this_property": ["Our DFT code, r²SCAN single point with Bader charges (12 atoms, 432 k-points): 70 s on 4 vCPUs (Intel Xeon)."]}}